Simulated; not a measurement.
{"formula": "UOBr", "space_group": "R-3m", "property": "optical response and colour of a metal", "method": {"name": "r²SCAN+rVV10", "program": "dft", "known_error": "In our tests on 21 metals, its reflectance near 633 nm missed the measured one by 4 percentage points in the median, but by 19 to 28 in copper, TiN and AuAl₂, and in an earlier test by 38 in VN."}, "notes": ["The spectrum is that of independent particles, without local fields or spin–orbit coupling. The free electrons' damping isn't calculated, but taken as 0.1 eV. The transitions between bands are smeared by 0.1 eV, and their lifetimes, which would smooth peaks and dips, are left out.", "A reflectance is a flat surface's at normal incidence, and the colour is that of its mirror reflection in daylight. They and ε are means over polarisations. The film is free-standing and has that mean ε, and the sunlight is AM1.5G. The sphere is far smaller than the wavelength, and a value for a range is a mean over photon energy. The dip is the lowest clear local minimum from 390 to 750 nm, and its place is only rough.", "The remaining notes are on the crystal's structure and ground state.", "A partly filled 5f shell has several states in r²SCAN, and a calculation can end in one that is up to 0.1 eV per atom above the lowest, with another gap and another ranking of the magnetic orders.", "The ground state's moments on uranium are the spins alone, without the orbital moments that spin–orbit coupling brings. The real moments on uranium, and their order, may be quite different, or they may vanish.", "r²SCAN+rVV10 can give a metal moments that are too large, or that the real one lacks, and can choose the wrong order."], "caution": "Some of these results are doubtful; see the notes after them.", "values": {"unscreened_plasma_energy_of_free_electrons_eV": null, "polarisation_of_plasmon_and_onset": "none, as they are those of the mean ε", "lowest_plasmon_eV": null, "interband_onset_eV": null, "reflectance_percent": {"450 nm": 12, "550 nm": 19, "633 nm": 24, "650 nm": 24}, "permittivity_at_633_nm": {"ε1": 3.4, "ε2": 4.6}, "dip_in_reflectance": {"wavelength_nm": 500, "reflectance_percent": 9}, "interband_ε2": {"0.5 eV": 6.6, "0.75 eV": 4.8, "1 eV": 3.9, "1.25 eV": 3.2, "1.5 eV": 4.6, "2 eV": 4.5, "3 eV": 0.91, "5 eV": 1.9}, "colour_CIELAB": {"L*": 49, "a*": 8, "b*": 16, "C*": 18}, "sunlight_absorbed_by_an_opaque_piece_percent": 79, "daylight_through_a_10_nm_film_percent": 71, "width_of_hyperbolic_range_eV": 0.0, "absorption_of_a_small_sphere_in_water_um2_per_um3": {"400 to 700 nm": 12, "700 to 1350 nm": 5.7}, "mean_interband_ε2_from_800_to_2500_nm": 4.2}, "structure": {"cell": {"a": 3.891, "c": 30.765}, "sites": [["U", "6c", 0, 0, 0.2155], ["O", "6c", 0, 0, 0.1361], ["Br", "6c", 0, 0, 0.3846]], "relaxed_in": "r²SCAN+rVV10", "starting_structure": "a calculated one, made by putting other elements into a structure from the Materials Project or the Crystallography Open Database and relaxing it with the learned potential PET-OMat"}, "ground_state": {"method": "r²SCAN+rVV10", "program": "dft", "energy_above_hull_meV_per_atom": 25, "magnetic_order": "antiferromagnetic"}, "notes_on_the_results": {"notes": ["In this method it is a semimetal, whose few free carriers depend on how the Fermi level is smeared. Their plasma energy comes out under 0.1 eV, which is too rough to count as a value, and the plasmon gets none either.", "Up to 8 eV, the mean ε₂ of the transitions between bands has local peaks of 6.0 at 1.7 eV and 2.3 at 3.2 eV. It is already over 1 at 0.3 eV, the lowest energy that is looked at, so no onset is given.", "At 633 nm, depending on the polarisation, it reflects 25% across c and 20% along c, a contrast of 5 points.", "Between 0.5 and 5 eV, a small sphere of it in water absorbs with its most prominent peak at 2.28 eV, where its cross-section for each volume is 20 μm² per μm³ and ε is 1.2 + 3.4i for the polarisation that absorbs most. The sphere's plasmon needs ε₁ near −3.5 and a small ε₂.", "These are the figures of the magnetic order that is given, and can change much with that order. The plasma energy and colour can be far off if the moments are false. Correlation, which makes the electrons of a narrow f band heavier, is left out, so the real plasma energies are probably lower. Local fields would change ε most for light polarised perpendicular to its layers. r²SCAN+rVV10 misplaces the f levels of uranium, so the transitions from or to them are unreliable.", "The remaining notes are on the crystal's structure and ground state.", "The crystal lies 25 meV per atom above another structure of this formula, one built by analogy with a form of PuOBr, in space group P4/nmm.", "r²SCAN puts the filled 5f levels of uranium too high and the empty ones too low, which can close a gap. Such salts are usually insulators, so the real crystal may well have a gap.", "Spin–orbit coupling takes the ground state's density of states at the Fermi level from 0.05 to 0.22 per eV per atom."]}, "run_times": {"this_property": ["r²SCAN+rVV10 single point with independent-particle optics (6 atoms, 784 k-points, 63 empty bands, k·p interpolation between the k-points, spin-polarised): 2.0 min on 16 vCPUs (AMD EPYC)."]}}